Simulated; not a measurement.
{"formula": "CuMg(SO4)2", "space_group": "P2_1/c", "property": "infrared spectrum", "method": {"name": "r²SCAN, from the harmonic vibrations at Γ and the Born charges, with those charges from Berry phases, and with the electronic permittivity in HSE06", "program": "dft", "known_error": "In our tests of r²SCAN on 200 measured infrared and Raman lines of 41 crystals, half of the frequencies were within 1.6% and nine in ten within 7%, soft ones worst, but no intensity was compared with a measurement; none of those tests was on a magnet."}, "notes": ["In our tests HSE06's electronic permittivity was 5% below the measured one in MnO, and 7 to 25% below PBEsol+U's in four oxides.", "By symmetry, the optical modes are 15Ag + 15Bg, seen in Raman spectra alone; and 20Au + 19Bu, seen in infrared spectra alone.", "Only a few kinds of bond are examined in naming a mode's motion, so it may also stretch others.", "The lines are at their harmonic, transverse frequencies. Stability away from Γ wasn't calculated. Intensities are areas, averaged over directions and for a mole of the formula as it's written. A relative one has the largest as 100, and is null where symmetry forbids the line. Brackets give the direction of the field that is absorbed. Only the main shares of the kinetic energy are given.", "The remaining notes are on the crystal's structure and ground state.", "r²SCAN can choose the wrong magnetic order, or give one to a crystal that really has none."], "caution": "Some of these results are doubtful; see the notes after them.", "values": {"infrared_active_lines": 39, "strongest_line_cm-1": 1199, "its_intensity_km_per_mol": 1513, "total_intensity_km_per_mol": 8226, "highest_polar_longitudinal_frequency_cm-1": 1295, "lines": [{"frequency_cm-1": 78, "symmetry": "Au (∥ b)", "relative_intensity": 0, "raman_active": false, "kinetic_energy": "Cu 56%, O 34%"}, {"frequency_cm-1": 97, "symmetry": "Au (∥ b)", "relative_intensity": 1, "raman_active": false, "kinetic_energy": "O 43%, Cu 35%"}, {"frequency_cm-1": 108, "symmetry": "Bu (⊥ b)", "relative_intensity": 2, "raman_active": false, "kinetic_energy": "Cu 75%, O 17%"}, {"frequency_cm-1": 127, "symmetry": "Ag", "relative_intensity": null, "raman_active": true, "kinetic_energy": "O 71%, S 29%", "motion": "shifts SO₄ groups"}, {"frequency_cm-1": 135, "symmetry": "Bu (⊥ b)", "relative_intensity": 0, "raman_active": false, "kinetic_energy": "O 89%", "motion": "turns SO₄ groups"}, {"frequency_cm-1": 137, "symmetry": "Ag", "relative_intensity": null, "raman_active": true, "kinetic_energy": "O 77%, S 23%", "motion": "shifts SO₄ groups"}, {"frequency_cm-1": 142, "symmetry": "Au (∥ b)", "relative_intensity": 0, "raman_active": false, "kinetic_energy": "O 51%, Cu 33%"}, {"frequency_cm-1": 145, "symmetry": "Bg", "relative_intensity": null, "raman_active": true, "kinetic_energy": "O 95%", "motion": "turns SO₄ groups"}, {"frequency_cm-1": 151, "symmetry": "Au (∥ b)", "relative_intensity": 0, "raman_active": false, "kinetic_energy": "O 45%, Cu 28%, Mg 17%"}, {"frequency_cm-1": 162, "symmetry": "Bg", "relative_intensity": null, "raman_active": true, "kinetic_energy": "O 69%, S 31%", "motion": "shifts SO₄ groups"}, {"frequency_cm-1": 170, "symmetry": "Bu (⊥ b)", "relative_intensity": 0, "raman_active": false, "kinetic_energy": "O 63%, Cu 23%", "motion": "turns SO₄ groups"}, {"frequency_cm-1": 177, "symmetry": "Au (∥ b)", "relative_intensity": 2, "raman_active": false, "kinetic_energy": "O 67%, S 21%", "motion": "shifts SO₄ groups"}, {"frequency_cm-1": 182, "symmetry": "Bg", "relative_intensity": null, "raman_active": true, "kinetic_energy": "O 88%", "motion": "turns SO₄ groups"}, {"frequency_cm-1": 192, "symmetry": "Bu (⊥ b)", "relative_intensity": 5, "raman_active": false, "kinetic_energy": "O 51%, Cu 37%"}, {"frequency_cm-1": 198, "symmetry": "Bu (⊥ b)", "relative_intensity": 0, "raman_active": false, "kinetic_energy": "O 60%, S 21%", "motion": "shifts SO₄ groups"}, {"frequency_cm-1": 210, "symmetry": "Ag", "relative_intensity": null, "raman_active": true, "kinetic_energy": "O 97%", "motion": "turns SO₄ groups"}, {"frequency_cm-1": 214, "symmetry": "Ag", "relative_intensity": null, "raman_active": true, "kinetic_energy": "O 81%, S 19%", "motion": "shifts SO₄ groups"}, {"frequency_cm-1": 222, "symmetry": "Bg", "relative_intensity": null, "raman_active": true, "kinetic_energy": "O 90%", "motion": "turns SO₄ groups"}, {"frequency_cm-1": 226, "symmetry": "Ag", "relative_intensity": null, "raman_active": true, "kinetic_energy": "O 83%, S 17%"}, {"frequency_cm-1": 231, "symmetry": "Au (∥ b)", "relative_intensity": 0, "raman_active": false, "kinetic_energy": "O 78%", "motion": "turns SO₄ groups"}, {"frequency_cm-1": 244, "symmetry": "Au (∥ b)", "relative_intensity": 0, "raman_active": false, "kinetic_energy": "O 46%, Cu 45%"}, {"frequency_cm-1": 246, "symmetry": "Bu (⊥ b)", "relative_intensity": 4, "raman_active": false, "kinetic_energy": "Cu 45%, O 41%"}, {"frequency_cm-1": 250, "symmetry": "Bg", "relative_intensity": null, "raman_active": true, "kinetic_energy": "O 67%, S 33%", "motion": "shifts SO₄ groups"}, {"frequency_cm-1": 279, "symmetry": "Ag", "relative_intensity": null, "raman_active": true, "kinetic_energy": "O 97%", "motion": "turns SO₄ groups"}, {"frequency_cm-1": 283, "symmetry": "Au (∥ b)", "relative_intensity": 21, "raman_active": false, "kinetic_energy": "Mg 65%, O 22%", "motion": "stretches Mg–O"}, {"frequency_cm-1": 285, "symmetry": "Bu (⊥ b)", "relative_intensity": 4, "raman_active": false, "kinetic_energy": "Mg 81%", "motion": "stretches Mg–O"}, {"frequency_cm-1": 312, "symmetry": "Bu (⊥ b)", "relative_intensity": 17, "raman_active": false, "kinetic_energy": "Mg 72%, O 24%", "motion": "stretches Mg–O"}, {"frequency_cm-1": 316, "symmetry": "Au (∥ b)", "relative_intensity": 0, "raman_active": false, "kinetic_energy": "Mg 65%, O 21%", "motion": "stretches Mg–O"}, {"frequency_cm-1": 325, "symmetry": "Bg", "relative_intensity": null, "raman_active": true, "kinetic_energy": "O 90%", "motion": "turns SO₄ groups"}, {"frequency_cm-1": 338, "symmetry": "Au (∥ b)", "relative_intensity": 6, "raman_active": false, "kinetic_energy": "O 58%, Cu 27%"}, {"frequency_cm-1": 363, "symmetry": "Bu (⊥ b)", "relative_intensity": 11, "raman_active": false, "kinetic_energy": "O 54%, Cu 33%"}, {"frequency_cm-1": 395, "symmetry": "Au (∥ b)", "relative_intensity": 3, "raman_active": false, "kinetic_energy": "Mg 67%, O 28%", "motion": "stretches Mg–O"}, {"frequency_cm-1": 405, "symmetry": "Bu (⊥ b)", "relative_intensity": 14, "raman_active": false, "kinetic_energy": "Mg 64%, O 34%", "motion": "stretches Mg–O"}, {"frequency_cm-1": 451, "symmetry": "Ag", "relative_intensity": null, "raman_active": true, "kinetic_energy": "O 99%", "motion": "bends SO₄ groups"}, {"frequency_cm-1": 476, "symmetry": "Bg", "relative_intensity": null, "raman_active": true, "kinetic_energy": "O 99%", "motion": "bends SO₄ groups"}, {"frequency_cm-1": 484, "symmetry": "Bg", "relative_intensity": null, "raman_active": true, "kinetic_energy": "O 97%", "motion": "bends SO₄ groups"}, {"frequency_cm-1": 488, "symmetry": "Bu (⊥ b)", "relative_intensity": 2, "raman_active": false, "kinetic_energy": "O 91%", "motion": "bends SO₄ groups"}, {"frequency_cm-1": 491, "symmetry": "Au (∥ b)", "relative_intensity": 3, "raman_active": false, "kinetic_energy": "O 86%", "motion": "bends SO₄ groups"}, {"frequency_cm-1": 494, "symmetry": "Au (∥ b)", "relative_intensity": 0, "raman_active": false, "kinetic_energy": "O 88%", "motion": "bends SO₄ groups"}, {"frequency_cm-1": 494, "symmetry": "Bu (⊥ b)", "relative_intensity": 4, "raman_active": false, "kinetic_energy": "O 87%", "motion": "bends SO₄ groups"}, {"frequency_cm-1": 494, "symmetry": "Ag", "relative_intensity": null, "raman_active": true, "kinetic_energy": "O 99%", "motion": "bends SO₄ groups"}, {"frequency_cm-1": 579, "symmetry": "Ag", "relative_intensity": null, "raman_active": true, "kinetic_energy": "O 73%, S 27%", "motion": "bends SO₄ groups"}, {"frequency_cm-1": 588, "symmetry": "Bg", "relative_intensity": null, "raman_active": true, "kinetic_energy": "O 76%, S 24%", "motion": "bends SO₄ groups"}, {"frequency_cm-1": 588, "symmetry": "Bu (⊥ b)", "relative_intensity": 5, "raman_active": false, "kinetic_energy": "O 69%, S 28%", "motion": "bends SO₄ groups"}, {"frequency_cm-1": 590, "symmetry": "Au (∥ b)", "relative_intensity": 4, "raman_active": false, "kinetic_energy": "O 68%, S 28%", "motion": "bends SO₄ groups"}, {"frequency_cm-1": 596, "symmetry": "Bg", "relative_intensity": null, "raman_active": true, "kinetic_energy": "O 77%, S 23%", "motion": "bends SO₄ groups"}, {"frequency_cm-1": 598, "symmetry": "Ag", "relative_intensity": null, "raman_active": true, "kinetic_energy": "O 73%, S 27%", "motion": "bends SO₄ groups"}, {"frequency_cm-1": 601, "symmetry": "Au (∥ b)", "relative_intensity": 4, "raman_active": false, "kinetic_energy": "O 73%, S 25%", "motion": "bends SO₄ groups"}, {"frequency_cm-1": 606, "symmetry": "Bu (⊥ b)", "relative_intensity": 1, "raman_active": false, "kinetic_energy": "O 74%, S 23%", "motion": "bends SO₄ groups"}, {"frequency_cm-1": 671, "symmetry": "Ag", "relative_intensity": null, "raman_active": true, "kinetic_energy": "O 75%, S 25%", "motion": "bends SO₄ groups"}, {"frequency_cm-1": 680, "symmetry": "Bg", "relative_intensity": null, "raman_active": true, "kinetic_energy": "O 82%, S 18%", "motion": "bends SO₄ groups"}, {"frequency_cm-1": 682, "symmetry": "Bu (⊥ b)", "relative_intensity": 21, "raman_active": false, "kinetic_energy": "O 70%, S 25%", "motion": "bends SO₄ groups"}, {"frequency_cm-1": 700, "symmetry": "Au (∥ b)", "relative_intensity": 0, "raman_active": false, "kinetic_energy": "O 74%, S 20%", "motion": "bends SO₄ groups"}, {"frequency_cm-1": 948, "symmetry": "Ag", "relative_intensity": null, "raman_active": true, "kinetic_energy": "O 70%, S 30%", "motion": "stretches S–O"}, {"frequency_cm-1": 950, "symmetry": "Au (∥ b)", "relative_intensity": 92, "raman_active": false, "kinetic_energy": "O 72%, S 28%", "motion": "stretches S–O"}, {"frequency_cm-1": 965, "symmetry": "Bu (⊥ b)", "relative_intensity": 7, "raman_active": false, "kinetic_energy": "O 76%, S 23%", "motion": "stretches S–O"}, {"frequency_cm-1": 986, "symmetry": "Bg", "relative_intensity": null, "raman_active": true, "kinetic_energy": "O 91%", "motion": "stretches S–O"}, {"frequency_cm-1": 1056, "symmetry": "Ag", "relative_intensity": null, "raman_active": true, "kinetic_energy": "O 87%", "motion": "stretches S–O"}, {"frequency_cm-1": 1066, "symmetry": "Au (∥ b)", "relative_intensity": 64, "raman_active": false, "kinetic_energy": "O 84%, S 16%", "motion": "stretches S–O"}, {"frequency_cm-1": 1066, "symmetry": "Bu (⊥ b)", "relative_intensity": 40, "raman_active": false, "kinetic_energy": "O 79%, S 20%", "motion": "stretches S–O"}, {"frequency_cm-1": 1133, "symmetry": "Bu (⊥ b)", "relative_intensity": 99, "raman_active": false, "kinetic_energy": "O 62%, S 37%", "motion": "stretches S–O antisymmetrically"}, {"frequency_cm-1": 1145, "symmetry": "Ag", "relative_intensity": null, "raman_active": true, "kinetic_energy": "O 59%, S 41%", "motion": "stretches S–O antisymmetrically"}, {"frequency_cm-1": 1146, "symmetry": "Bg", "relative_intensity": null, "raman_active": true, "kinetic_energy": "O 61%, S 39%", "motion": "stretches S–O antisymmetrically"}, {"frequency_cm-1": 1148, "symmetry": "Au (∥ b)", "relative_intensity": 1, "raman_active": false, "kinetic_energy": "O 58%, S 42%", "motion": "stretches S–O antisymmetrically"}, {"frequency_cm-1": 1169, "symmetry": "Bg", "relative_intensity": null, "raman_active": true, "kinetic_energy": "O 59%, S 41%", "motion": "stretches S–O antisymmetrically"}, {"frequency_cm-1": 1199, "symmetry": "Bu (⊥ b)", "relative_intensity": 100, "raman_active": false, "kinetic_energy": "O 58%, S 42%", "motion": "stretches S–O antisymmetrically"}, {"frequency_cm-1": 1203, "symmetry": "Ag", "relative_intensity": null, "raman_active": true, "kinetic_energy": "O 59%, S 41%", "motion": "stretches S–O antisymmetrically"}, {"frequency_cm-1": 1217, "symmetry": "Au (∥ b)", "relative_intensity": 0, "raman_active": false, "kinetic_energy": "O 57%, S 43%", "motion": "stretches S–O antisymmetrically"}, {"frequency_cm-1": 1228, "symmetry": "Bg", "relative_intensity": null, "raman_active": true, "kinetic_energy": "O 57%, S 43%", "motion": "stretches S–O antisymmetrically"}]}, "structure": {"cell": {"a": 4.889, "b": 8.413, "c": 7.909, "beta": 121.6}, "sites": [["Cu", "2a", 0, 0, 0], ["Mg", "2d", 0.5, 0, 0.5], ["S", "4e", 0.1845, 0.1826, 0.7261], ["O", "4e", 0.1268, 0.6389, 0.9448], ["O", "4e", 0.191, 0.1376, 0.2441], ["O", "4e", 0.2373, 0.1206, 0.9156], ["O", "4e", 0.4502, 0.1301, 0.7047]], "relaxed_in": "r²SCAN", "starting_structure": "a calculated one from the Open Quantum Materials Database"}, "ground_state": {"method": "r²SCAN", "program": "dft", "energy_above_hull_meV_per_atom": 0, "magnetic_order": "antiferromagnetic"}, "notes_on_the_results": {"notes": ["The second strongest line, at 1133 cm⁻¹, is 99% as strong as the strongest, so a small error could make them change places.", "The Born charges, as means over directions and each element's atoms, are 2.20 for Cu, 2.33 for Mg, 3.91 for S and −1.54 for O. A line's dipole needn't follow from the mean Born charges, since their principal values run from 1.52 to 2.57 for Cu and from −3.04 to −0.80 for O.", "The remaining notes are on the crystal's structure and ground state.", "Without a U, the gap in r²SCAN of a compound with moments on an open d shell can be several times too narrow."]}, "run_times": {"this_property": ["r²SCAN finite-difference Γ-point phonons with their ground state (24 atoms, 60 k-points, spin-polarised): 14 min on 16 vCPUs (AMD EPYC).", "r²SCAN single point with Berry-phase polarisation, 37 runs (24 atoms, 120 k-points, spin-polarised): 20 to 44 s each on 16 vCPUs, summing to 21 min.", "HSE06 single point (24 atoms, 20 k-points, spin-polarised): 42 s on 16 vCPUs (AMD EPYC).", "HSE06 DFPT permittivity and Born charges with their ground state (24 atoms, 20 k-points, further k-points of its own for the field's response, spin-polarised): 5.5 min on 32 vCPUs (AMD EPYC).", "Together these used 13 vCPU-hours."]}}